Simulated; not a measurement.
{"formula": "TlCa2ScBr8", "space_group": "P2/m", "property": "orbital make-up of the electronic states", "method": {"name": "r²SCAN+rVV10, with Löwdin's projections of the states", "program": "our DFT code", "known_error": "In our tests on 61 crystals, our DFT code and VASP agreed within 0.05 eV on a centre and 1 point on a share nine times in ten, but another choice of orbitals often changes a share by 10 to 60% of itself, and typically moves a centre by 0.1 eV, or by 0.3 for an early metal's d and 0.7 for a metal's p."}, "notes": ["Our DFT code projects the states on free atoms' orbitals, made orthogonal by Löwdin's method, and our own script averages over energy, so counts and shares are approximate.", "A shell's centre is the mean energy of the middle 80% of its filled states, over all its element's atoms, and its marks are the means around their 10% and 90% points. Its count includes its share of the bonds, so a formally empty shell has one too.", "Energies are from the valence-band top, and states are counted down to −17 eV. A shell may have gaps between its marks, so its centre is a mean and needn't be a level. Weight in a distant band can pull a mark far out, and the centre too.", "The shares of the highest filled and the lowest empty state are means over any states that are degenerate with them. Those within 0.3 eV can differ, since a flatter band nearby can outweigh that state.", "The rest of the states lies in shells that aren't named, such as most elements' outer s, or in no orbital, as between the atoms. Most metals' empty p shells aren't projected on, so their neighbours' counts and shares take in part of that weight.", "The empty d shell of Ca is projected on for the shares, and not for the counts.", "The d shells of Ca and Sc are wide enough to take in part of the neighbours' states, so their weight in the filled states can be too high.", "These states are calculated without spin–orbit coupling, which would split Br 4p and Tl 6p.", "The remaining notes are on the crystal's structure and ground state.", "The gap of a halide in r²SCAN+rVV10 is typically 25 to 35% too narrow, by our tests."], "structure": {"cell": {"a": 6.459, "b": 8.858, "c": 6.832, "beta": 90.71}, "sites": [["Tl", "1a", 0, 0, 0], ["Ca", "2l", 0.5, 0.2515, 0.5], ["Sc", "1b", 0, 0.5, 0], ["Br", "2m", 0.2604, 0, 0.6211], ["Br", "2n", 0.2429, 0.5, 0.672], ["Br", "4o", 0.2422, 0.2923, 0.1532]], "relaxed_in": "r²SCAN+rVV10", "starting_structure": "a calculated one from the Alexandria database"}, "values": {"filled_shells": {"Tl 6s": {"electrons_per_atom": 2.0, "centre_eV": -3.43, "lower_mark_eV": -5.1, "upper_mark_eV": -0.3}, "Tl 6p": {"electrons_per_atom": 0.9, "centre_eV": null, "lower_mark_eV": null, "upper_mark_eV": -1.8}, "Sc 3d": {"electrons_per_atom": 1.5, "centre_eV": null, "lower_mark_eV": null, "upper_mark_eV": -1.8}, "Br 4p": {"electrons_per_atom": 5.6, "centre_eV": -2.44, "lower_mark_eV": -3.7, "upper_mark_eV": -1.4}}, "shares_within_0.3_eV_of_the_valence_band_top_percent": {"Br 4p": 65, "Tl 6s": 30, "Ca 3d": 2, "Sc 3d": 1, "the rest": 1}, "shares_within_0.3_eV_of_the_conduction_band_bottom_percent": {"Sc 3d": 87, "Br 4p": 8, "Ca 3d": 2, "the rest": 2}, "shares_of_the_highest_filled_state_percent": {"Br 4p": 68, "Tl 6s": 30, "Ca 3d": 1, "the rest": 1}, "shares_of_the_lowest_empty_state_percent": {"Sc 3d": 89, "Br 4p": 7, "Ca 3d": 1, "Tl 6p": 1, "the rest": 3}}, "ground_state": {"method": "r²SCAN+rVV10", "program": "our DFT code", "energy_above_hull_meV_per_atom": 72, "magnetic_order": "none"}, "notes_on_the_results": {"notes": ["Part of Tl 6p lies far down, among the s bands, which pull its lower mark down to −14.7 eV, and can pull its centre too, which comes out at −5.17 eV, so neither is given as a value.", "Part of Sc 3d lies far down, among the s bands, which pull its lower mark down to −9.7 eV, and can pull its centre too, which comes out at −3.23 eV, so neither is given as a value."]}, "run_times": {"this_property": ["Our DFT code, r²SCAN+rVV10 single point with density of states, 2 runs (12 atoms, 48 k-points, 504-point k-mesh for the density of states): 27 to 47 s each on 16 vCPUs (Intel Xeon).", "Of these, the runs added for the analysis of the shells (methods run: r²SCAN+rVV10) used 13 vCPU-minutes.", "Of these, the runs added for the analysis of the band edges (methods run: r²SCAN+rVV10) used 7.2 vCPU-minutes.", "A calculation may also rest on runs that weren't added for it."]}}